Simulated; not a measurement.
{"formula": "CaBiMnO5", "space_group": "P2_1/c", "property": "Bader charges", "method": {"name": "r²SCAN+U (U = 1.7 eV on Mn), with Bader's analysis of the density", "program": "our DFT code", "known_error": "In our tests on over 100 crystals, our DFT code's and VASP's mean charges of an element differed by 0.01 e in the median, and by about 0.3 e at most, in perchlorates, where our DFT code's match a calculation with all the electrons."}, "notes": ["Sites are numbered by element in the order of the structure's list, and are given only where an element's atoms differ by 0.05 e or more.", "A Bader charge is not an oxidation state: in a salt it's usually smaller, and in an alloy it also counts how the atoms share the space.", "Our own script averages the atoms' charges, and gives any maximum of the density on a bond between two like atoms of a non-metal or metalloid to those atoms.", "The values leave out spin–orbit coupling.", "The remaining notes are on the crystal's structure and ground state.", "In our tests on oxides, the gap in r²SCAN with a U missed measured ones by 0.5 eV on average, and was about as often too wide as too narrow.", "r²SCAN+U can choose the wrong magnetic order, or give one to a crystal that really has none."], "caution": "The crystal's structure or ground state is in some doubt; see the notes after the results.", "structure": {"cell": {"a": 5.676, "b": 11.724, "c": 8.02, "beta": 109.59}, "sites": [["Ca", "4e", 0.0498, 0.0921, 0.1915], ["Bi", "4e", 0.461, 0.0956, 0.8306], ["Mn", "4e", 0.3275, 0.6453, 0.0208], ["O", "4e", 0.193, 0.7245, 0.5064], ["O", "4e", 0.2588, 0.5632, 0.1742], ["O", "4e", 0.272, 0.0222, 0.0133], ["O", "4e", 0.2478, 0.5779, 0.8236], ["O", "4e", 0.3681, 0.1782, 0.4151]], "relaxed_in": "r²SCAN+U (U = 1.7 eV on Mn)", "starting_structure": "a calculated one from the Materials Project"}, "values": {"mean_charges_e": {"Ca": 1.64, "Bi": 1.96, "Mn": 1.99, "O": -1.12}, "charges_of_unlike_sites_e": {"O1": -1.07, "O2": -1.11, "O3": -1.28, "O4": -1.07, "O5": -1.05}, "mean_basin_volumes_Å3": {"Ca": 12.4, "Bi": 21.2, "Mn": 7.9, "O": 16.8}}, "ground_state": {"method": "r²SCAN+U", "program": "our DFT code", "energy_above_hull_meV_per_atom": 112, "magnetic_order": "ferromagnetic", "kind_of_order_is_decided_in_this_method": false}, "notes_on_the_results": {"notes": ["The remaining notes are on the crystal's structure and ground state.", "The magnetic order is undecided, since the lowest states are too close to rank with confidence."]}, "run_times": {"this_property": ["Our DFT code, r²SCAN+U single point with Bader charges (32 atoms, 90 k-points, spin-polarised): 89 s on 16 vCPUs (AMD EPYC)."]}}